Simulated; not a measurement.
{"formula": "Fr2CuSb", "space_group": "Cmcm", "property": "Mössbauer parameters", "of": {"nucleus": "121Sb"}, "method": {"name": "r²SCAN+rVV10", "program": "dft", "known_error": "In our tests its isomer shifts missed 16 measured ones by 0.5 mm/s on average, and its quadrupole couplings missed 83 measured ones of various elements, three of them Sb's, by 10% in the median."}, "notes": ["The parameters are for atoms at rest. Velocities are for the γ ray of 37.13 keV. The coupling is eQVzz, for the ground level's tabulated quadrupole moment Q of −543 mb (Stone, IAEA, INDC(NDS)-0833, 2021).", "The isomer shift is against InSb, from the density at the nucleus by a straight line that is fitted to the measured shifts of 16 sites. In our tests that line put InSb itself at +0.47 mm/s, and not at zero. How well it ranks similar crystals hasn't been tested.", "Spin–orbit coupling is left out, which can move the gradients at and beside Sb. In our tests it moved some heavy elements' by next to nothing, and Bi's in Bi₂Se₃ by over half.", "The remaining notes are on the crystal's structure and ground state.", "Nearly all the compounds of Fr from which the hull is built are copies of like elements' compounds, so a missing competing phase is likelier than usual.", "Without spin–orbit coupling, a narrow gap in r²SCAN+rVV10 of a compound of Sb, Te, Hg or Tl can be too wide as well as too narrow."], "structure": {"cell": {"a": 11.959, "b": 7.772, "c": 7.022}, "sites": [["Fr", "8g", 0.165, 0.3231, 0.25], ["Cu", "4a", 0, 0, 0], ["Sb", "4c", 0, 0.7733, 0.25]], "relaxed_in": "r²SCAN+rVV10", "starting_structure": "a guess, made by putting other elements into a structure that a learned potential had relaxed, and scaling its cell"}, "values": {"sites": {"Sb": {"isomer_shift_mm_per_s": 1.17, "quadrupole_coupling_mm_per_s": 0.5, "Vzz_1e21_V_per_m2": -1.14, "asymmetry": 0.16, "Vzz_axis": "along a"}}}, "ground_state": {"method": "r²SCAN+rVV10", "program": "dft", "energy_above_hull_meV_per_atom": 33, "magnetic_order": "none"}, "notes_on_the_results": {"notes": ["By Löwdin's projections, Sb's valence shell holds 1.74 s and 4.58 p electrons, of which the p orbital along the axis of Vzz holds 1.62 electrons, and the two across it 1.48 each on average. These counts move charge from anions to cations, so they compare only between sites with like neighbours, and to about 0.03 electron. In our tests an imbalance of under 0.2 electron followed the gradient poorly. In a few test crystals an s electron was worth about −19 mm/s of shift, and a p electron +1."]}, "run_times": {"this_property": ["r²SCAN+rVV10 single point with electric field gradients (8 atoms, 128 k-points): 80 s on 4 vCPUs (Intel Xeon).", "r²SCAN+rVV10 single point (8 atoms, 128 k-points): 1.9 min on 4 vCPUs (Intel Xeon).", "Together these used 13 vCPU-minutes."]}}